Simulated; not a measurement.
{"formula": "Cs3TlNi2F9", "space_group": "P-3m1", "property": "magnetic ground state among collinear orders", "method": {"name": "r²SCAN+U (U = 2.4 eV on Ni)", "program": "dft", "known_error": "On oxides and halides with a U in our tests, it told rightly whether a magnet has a net moment or is an antiferromagnet in 158 of 184, missed measured ordered moments by 0.3 μB on average, and gave an order to 10 of 11 that really have none. Its competing phases and elements may have used any of our builds. Put on one zero, their energies agreed within 0.13 meV per atom in nine of ten, but about one magnetic run in fifty ended in another state."}, "notes": ["The moments are spins alone, and a site's is that within a sphere whose radius is about 0.4 of its atom's shortest bond.", "A label such as F2 counts that element's sites, in the structure's order.", "The values with spin–orbit coupling rest on a further run, with no atom moved and the spins started along c. All the others leave it out.", "In our tests on five chlorides and bromides, the gap in r²SCAN with a U was up to 1.5 eV too narrow. We have tested no fluoride, whose gap may be several eV too narrow."], "caution": "Some of these results are doubtful; see the notes after them.", "values": {"magnetic_order": "antiferromagnetic", "kind_of_order_is_decided_in_this_method": true, "net_moment_μB_per_formula_unit": 0.0, "site_moments_μB": {"Tl": [0.21, -0.21], "Ni": [1.71, -1.71], "F2": [0.04, -0.04]}, "with_spin_orbit": {"sizes_of_spin_moments_μB": {"Tl": 0.21, "Ni": 1.71}}, "without_it_on_the_same_k_points": {"sizes_of_spin_moments_μB": {"Tl": 0.21, "Ni": 1.71}}, "list_of_orders": [{"order": "the ground state's order (spins opposed in all of the Ni–Ni pairs at 4.21 Å and none at 6.36 Å)", "energy_meV_per_magnetic_atom": -23}, {"order": "parallel spins", "energy_meV_per_magnetic_atom": 0}, {"order": "spins opposed in 2/3 of the Ni–Ni pairs at 4.21 Å and 2/3 at 6.36 Å", "energy_meV_per_magnetic_atom": 22}, {"order": "spins opposed in 1/3 of the Ni–Ni pairs at 4.21 Å and 2/3 at 6.36 Å", "energy_meV_per_magnetic_atom": 29}]}, "structure": {"cell": {"a": 6.135, "c": 7.561}, "sites": [["Cs", "1a", 0, 0, 0], ["Cs", "2d", "1/3", "2/3", 0.3299], ["Tl", "1b", 0, 0, 0.5], ["Ni", "2d", "1/3", "2/3", 0.8497], ["F", "3e", 0.5, 0, 0], ["F", "6i", 0.182, 0.818, 0.6905]], "relaxed_in": "r²SCAN+U (U = 2.4 eV on Ni)", "starting_structure": "a calculated one from the Alexandria database"}, "ground_state": {"method": "r²SCAN+U", "program": "dft", "energy_above_hull_meV_per_atom": 57}, "notes_on_the_results": {"notes": ["By their coarse meshes of k-points, the list's energies can be several meV off.", "Spins are opposed in all of the Ni–Ni pairs at 4.21 Å. The spins form (001) layers 2.3 to 5.3 Å apart, two up and two down. The pairs that F bridges at over 140° are Ni–F–Ni at 4.21 Å (180°), all opposed.", "This is the lowest state found from nine collinear starts. The list's distances and energies, per Ni, are from rougher runs with fewer k-points, on the structure relaxed from parallel spins. With the full k-points, and relaxed only where that promised a gain, this state lies 23 meV per Ni below parallel spins. Relaxing this order promised next to no gain, so its structure is the one to which the parallel start relaxed. The list leaves out further states, from +68 up.", "The electrons with a U may settle in several states, and this is the lowest that a search found in this cell.", "The ground state's band edges weren't searched for again with spin–orbit coupling, so its gap with that may be too wide."]}}